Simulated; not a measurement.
{"formula": "LiTlAl2Br8", "space_group": "P-3", "property": "band gap", "method": {"name": "HSE06, without phonons or spin–orbit coupling, but for the values that name the coupling", "program": "dft", "known_error": "In our tests on ten halides of Tl or Pb, HSE06 without spin–orbit coupling missed the measured gap by 0.3 eV on average, either way."}, "notes": ["HSE06's band edges were sought on its k-mesh, at points where the ground state's bands lie at or near their edges, and where its own levels pointed to a narrower gap. So a place that symmetry doesn't fix is usually taken from those bands, and is only rough.", "The change that spin–orbit coupling makes to the gap is from HSE06 made self-consistent with it.", "In our tests on five halides of Tl or Pb, HSE06's gap with the coupling was 0.4 to 1.0 eV narrower than the measured one.", "Coordinates of k are in the reciprocal axes of the conventional cell."], "structure": {"cell": {"a": 6.579, "c": 9.374}, "sites": [["Li", "1a", 0, 0, 0], ["Tl", "1b", 0, 0, 0.5], ["Al", "2d", "1/3", "2/3", 0.2496], ["Br", "2d", "1/3", "2/3", 0.4952], ["Br", "6g", 0.0007, 0.3291, 0.1752]], "relaxed_in": "r²SCAN+rVV10", "starting_structure": "a calculated one from the Alexandria database"}, "values": {"band_gap_eV": 5.52, "gap_type": "indirect", "valence_top_at": "M", "conduction_bottom_at": "A", "least_direct_gap_eV": 5.6, "least_direct_gap_at": "near k = (0.22, 0.14, 0.14)", "band_gap_with_spin_orbit_eV": 4.91, "least_direct_gap_with_spin_orbit_eV": 4.94}, "ground_state": {"method": "r²SCAN+rVV10", "program": "dft", "energy_above_hull_meV_per_atom": 5, "band_gap_eV": 4.86, "band_gap_with_spin_orbit_eV": 4.18, "magnetic_order": "none"}, "run_times": {"this_property": ["HSE06 single point with band energies, 2 runs (12 atoms): 13 s (12 k-points, bands at 3 k-points) and 16 s (18 k-points, bands at 5 k-points) on 16 vCPUs (Intel Xeon).", "HSE06+SOC single point with band energies (12 atoms, 12 k-points, bands at 3 k-points): 55 s on 16 vCPUs (AMD EPYC).", "Together these used 22 vCPU-minutes."]}}